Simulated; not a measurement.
{"formula": "Zr3Zn3Ga2", "space_group": "Cmcm", "property": "plasma frequency and Fermi velocity", "method": {"name": "r²SCAN", "program": "The DFT code and BoltzTraP2 26.3.1", "known_error": "In our tests on 28 metals, its plasma frequencies missed the measured ones by 13% in the median and were mostly too high, most of all in the magnets Fe and FeSn, at 1.7 and 2.6 times the measured."}, "notes": ["BoltzTraP2 interpolated the bands from 947 irreducible k-points. The sums over the Fermi surface are at 300 K, without spin–orbit coupling. The plasma frequency is Drude's, unscreened. All electrons are taken to have one mean free path λ, which isn't calculated. Correlations that make electrons heavier are left out.", "These are the figures of the magnetic order that is given, and can change much with that order."], "caution": "The crystal's structure or ground state is in some doubt; see the notes after the results.", "values": {"plasma_frequency_eV": 2.74, "rms_fermi_velocity_1e5_m_per_s": 3.05, "resistivity_times_mean_free_path_1e-16_ohm_m2": 22.0, "lowest_plasma_frequency_eV": 2.65, "highest_plasma_frequency_eV": 2.8, "resistivity_times_mean_free_path_along_best_axis_1e-16_ohm_m2": 21.1, "resistivity_times_mean_free_path_along_worst_axis_1e-16_ohm_m2": 22.6, "spin_polarisation_of_current_percent": 16}, "structure": {"cell": {"a": 4.05, "b": 10.098, "c": 13.808}, "sites": [["Zr", "4c", 0, 0.1454, 0.25], ["Zr", "8f", 0, 0.4243, 0.1158], ["Zn", "4c", 0, 0.8658, 0.25], ["Zn", "8f", 0, 0.1128, 0.0368], ["Ga", "8f", 0, 0.2882, 0.6069]], "relaxed_in": "r²SCAN", "starting_structure": "a calculated one from the Alexandria database"}, "ground_state": {"method": "r²SCAN", "program": "dft", "energy_above_hull_meV_per_atom": 55, "magnetic_order": "ferromagnetic"}, "notes_on_the_results": {"notes": ["The plasma frequency is 2.80 eV along c, 2.78 along b and 2.65 along a, with a root mean square of 2.74.", "The resistivity times λ is 21.1 × 10⁻¹⁶ Ω m² along b, 22.3 along c and 22.6 along a, with a harmonic mean of 22.0.", "The mean plasma frequency is 2.09 eV for the majority spin and 1.78 eV for the minority spin, which add in squares. In these sums the two spins have 0.27 and 0.28 states per eV and atom, with root-mean-square velocities of 3.32 and 2.77 × 10⁵ m/s. With one relaxation time, the current's spin polarisation is 16%, in favour of the majority spin.", "The remaining notes are on the crystal's structure and ground state.", "DFT often gives a metal weak moments that the real one lacks, so this one's may not be real."]}, "run_times": {"this_property": ["r²SCAN single point with band energies, 8 runs (16 atoms, 300 k-points, spin-polarised): from 53 s (bands at 350 k-points) to 2.6 min (bands at 474 k-points) on 16 vCPUs, summing to 13 min.", "BoltzTraP2, band interpolation and Boltzmann transport, 4 runs (16 atoms, 22 bands): from 6 s (60 irreducible k-points) to 13 s (947 irreducible k-points) on 4 vCPUs (AMD EPYC), summing to 33 s.", "Together these used 3.4 vCPU-hours."]}}